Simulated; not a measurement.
{"formula": "V2Au", "space_group": "C2/m", "property": "magnetic moments under pressure", "method": {"name": "r²SCAN, from cells of slightly less and more volume with the shape and atoms relaxed, at 0 K", "program": "dft", "known_error": "In our tests of r²SCAN on three strongly magnetic metals, the net moment's fall with pressure was within 12% of the measured one in two of them, but three times too small in YFe₂, and in 29 crystals whose d ln m/d ln V was 1 or more, another meta-GGA found no magnetic order in half, and typically differed by a factor of two in the rest."}, "notes": ["r²SCAN can give V, Cr or Mn moments that are too large, or that the real metal lacks, and may then make it far too soft. In one test, on ten metals in which a third or more of the atoms were of those elements and had at least 1 μB, three bulk moduli were 24 to 43% below the measured ones, and the rest within 18%.", "The values leave out spin–orbit coupling.", "The remaining notes are on the crystal's structure and ground state.", "r²SCAN can give a metal moments that are too large, or that the real one lacks, and can choose the wrong order."], "caution": "The crystal's structure or ground state is in some doubt; see the notes after the results.", "values": {"log_moment_slope_with_log_volume": 5.68, "hydrostatic_bulk_modulus_GPa": 153}, "structure": {"cell": {"a": 9.336, "b": 3.226, "c": 6.228, "beta": 108.3}, "sites": [["V", "4i", 0.0116, 0, 0.225], ["V", "4i", 0.3384, 0, 0.9353], ["Au", "4i", 0.3378, 0, 0.3985]], "relaxed_in": "r²SCAN", "starting_structure": "a calculated one from the Alexandria database"}, "ground_state": {"method": "r²SCAN", "program": "dft", "energy_above_hull_meV_per_atom": 71, "magnetic_order": "antiferromagnetic"}, "notes_on_the_results": {"notes": ["With 2% less and more volume (steps of 0.02 in ln V), and the shape and atoms relaxed, in the same magnetic order, the pressure changes by +3.23 and −2.89 GPa, which is a bulk modulus of 153 GPa. Each 1% of volume changes a by 0.30%, b by 0.40% and c by 0.33%, and the angles too.", "The integral of the spin density's size, which is 0.66 μB per atom, changes by −11.07% when squeezed and by +11.65% when stretched, so d ln m/d ln V is 5.68.", "The remaining notes are on the crystal's structure and ground state.", "In its magnetic order, a distortion strains the crystal by up to 0.4%, which is averaged out in the structure that is given."]}, "run_times": {"this_property": ["r²SCAN relaxation in a fixed cell, 11 runs (12 atoms, 560 k-points, spin-polarised): from 67 s (2 steps) to 2.7 min (5 steps) on 16 vCPUs, summing to 19 min."]}}